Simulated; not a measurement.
{"formula": "Sc2AlB6", "space_group": "Pbam", "property": "orbital make-up of the electronic states", "method": {"name": "r²SCAN, with Löwdin's projections of the states", "program": "our DFT code", "known_error": "In our tests on 61 crystals, our DFT code and VASP agreed within 0.05 eV on a centre and 1 point on a share nine times in ten, but another choice of orbitals often changes a share by 10 to 60% of itself, and typically moves a centre by 0.1 eV, or by 0.3 for an early metal's d and 0.7 for a metal's p."}, "notes": ["Our DFT code projects the states on free atoms' orbitals, made orthogonal by Löwdin's method, and our own script averages over energy, so counts and shares are approximate.", "A shell's centre is the mean energy of the middle 80% of its filled states, over all its element's atoms, and its marks are the means around their 10% and 90% points. Its count includes its share of the bonds, so a formally empty shell has one too.", "Energies are from the Fermi level, and states are counted down to −17 eV. A shell may have gaps between its marks, so its centre is a mean and needn't be a level. Weight in a distant band can pull a mark far out, and the centre too.", "Densities of states are of both spins, and are converged to about 5%, except beside narrow peaks and in dips. Those at the Fermi level are averaged over about 0.1 eV, so beside a steep edge they take in its tail.", "The rest of the states lies in shells that aren't named, such as most elements' outer s, or in no orbital, as between the atoms. Most metals' empty p shells aren't projected on, so their neighbours' counts and shares take in part of that weight.", "The d shell of Sc is wide enough to take in part of the neighbours' states, so its weight in the filled states and at the Fermi level can be too high."], "values": {"filled_shells": {"Sc 3d": {"electrons_per_atom": 1.9, "centre_eV": -3.29, "lower_mark_eV": -8.6, "upper_mark_eV": -0.5}, "Al 3p": {"electrons_per_atom": 1.6, "centre_eV": -6.87, "lower_mark_eV": -12.7, "upper_mark_eV": -2.5}, "B 2p": {"electrons_per_atom": 2.6, "centre_eV": -4.67, "lower_mark_eV": -9.5, "upper_mark_eV": -1.8}}, "states_at_the_fermi_level_per_eV_per_atom": 0.16, "mean_states_per_eV_per_atom_in_ranges_from_the_fermi_level": {"−1.5 to 0 eV": 0.17, "−0.3 to 0 eV": 0.15, "0 to 0.3 eV": 0.17, "0 to 1.5 eV": 0.18}, "shares_at_the_fermi_level_percent": {"Sc 3d": 51, "B 2p": 38, "Al 3p": 3, "the rest": 8}, "states_at_the_fermi_level_per_eV_per_atom_of_its_element": {"Sc 3d": 0.37, "Al 3p": 0.037, "B 2p": 0.091}}, "structure": {"cell": {"a": 8.929, "b": 11.215, "c": 3.42}, "sites": [["Sc", "4g", 0.0564, 0.1282, 0], ["Sc", "4g", 0.1805, 0.4131, 0], ["Al", "4g", 0.1409, 0.6801, 0], ["B", "4h", 0.022, 0.2883, 0.5], ["B", "4h", 0.0512, 0.5634, 0.5], ["B", "4h", 0.1002, 0.9723, 0.5], ["B", "4h", 0.1307, 0.8192, 0.5], ["B", "4h", 0.2023, 0.2383, 0.5], ["B", "4h", 0.2467, 0.078, 0.5]], "relaxed_in": "r²SCAN", "starting_structure": "a calculated one from the Open Quantum Materials Database"}, "ground_state": {"method": "r²SCAN", "program": "our DFT code", "energy_above_hull_meV_per_atom": 0, "magnetic_order": "none"}, "notes_on_the_results": {"notes": ["Within 1.5 eV of the Fermi level the density of states, per eV and atom and averaged over about 0.1 eV, is highest (0.21) at +0.45 eV. Within 1.5 eV of the Fermi level it is lowest (0.15) at −0.10 eV."]}, "run_times": {"this_property": ["Our DFT code, r²SCAN single point with density of states (36 atoms, 160 k-points, 912-point k-mesh for the density of states): 82 s on 16 vCPUs (AMD EPYC)."]}}